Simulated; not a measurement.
{"material": "Er₃Si₅ on AlGaAs₂(110)", "family": "semiconductors under one contact", "design": {"semiconductor": "AlGaAs2", "face": "(110)", "contact": "Er3Si5"}, "name": "Er₃Si₅ on AlGaAs₂(110)", "semiconductor": "AlGaAs2", "semiconductor_face": "(110)", "contact": "Er3Si5", "contact_structure": "AlB₂ type with ordered vacancies", "contact_space_group": "P-62m", "spin": "none, so any magnetic order is left out", "terminating_element": null, "segregated_element": null, "method": "Periodic cells of alternating semiconductor and contact, each with two interfaces and its own orientation of the contact, which takes the strain. The learned potential PET-MAD chose each cell's endings and arrangement. Our DFT code then relaxed all but the semiconductor's middle in r²SCAN (PAW, 480 eV). A barrier joins r²SCAN's Fermi level to the bulk's HSE06 band edges through the electrostatic potential in that middle, with spin–orbit coupling in the valence edge. It and the interface energy are means of the cell's two interfaces. The interface energy is against the bulk semiconductor and the strained contact, whose strain energy is the learned potential's, at the chemical potentials given, which are in the middle of any range that is left free, and against the pure element for any added atoms. That with no reservoir has each cell at the potentials that favour it least, of those that the two crystals allow with the difference between the two mixed elements held as given. A relaxation has settled once its forces are under 0.12 eV/Å and the next step promises under 0.03 eV, or once they are under 0.35 eV/Å and two steps have gained under 0.03 eV.", "check_against_measurements": {"summary": "The calculated electron barriers were compared with 84 published values, for cleanly laid metals and a few silicides on 16 semiconductors, and their difference between two semiconductors under one contact was 0.42 eV off (root mean square), or 0.38 eV without two partly finished cases. Diamond, SiC, GaN and ZnO were then set aside, as their barriers had been 0.6 to 1.2 eV off in separate checks of changing the contact, and on the other eleven it was 0.30 eV off, against 0.58 eV for predicting none, with barriers that were 0.16 eV too low on average, and nearly 0.4 eV on ZnS, ZnTe and CdTe. The difference between two contacts on one III–V crystal was worse than predicting none, and so was that between two nitrides or other such compounds on Si or Ge. On Ge, counting a later comparison, six of the seven contacts that were calculated under 0.35 eV measure 0.49 to 0.60. The ordered alloys, InAs, GaSb, AlSb, AlP, BP, BAs, BeTe, CdSe, the polar faces of CdS, compound contacts on any of these but Si and Ge, hole barriers, interface energies and the effect of changing the face are unchecked.", "properties": {"electron barrier": {"bar": "missed, with an error in a change of 0.42 eV, against a bar of 0.40 and 1.50 for predicting no change, once two partly finished cases are counted", "least_change_taken_as_resolved": "0.45 eV"}}, "failed": {"a barrier's change between two contacts on one III–V crystal": "an error in a change of 0.22 eV, against a bar of 0.40 and 0.17 for predicting no change", "a barrier's change between two nitrides or other such compounds on Si or Ge": "an error in a change of 0.36 eV, against a bar of 0.40 and 0.26 for predicting no change"}}, "known_limit": "Where our DFT code holds a lanthanide's 4f shell in the core, it uses pslibrary's PAW files with an added f projector. That projector was set by agreement with VASP, so a repeat in VASP isn't wholly independent.", "notes": ["arsenic's chemical potential is against its layers as r²SCAN relaxed them, which lie much further apart than in grey arsenic", "the 4f electrons of Er are held in the core, as for a trivalent atom", "every interface is clean and at 0 K; the search lets the outer 3 to 4 Å of each crystal mix, which for a reactive metal can take up most or all of the contact, as that may be only 11 Å thick", "the search is short and can miss the lowest arrangement, and the barriers have no image lowering or band bending", "the k-mesh is shifted to leave out the zone's centre, so states at a band's very edge aren't sampled; a negative barrier means that the Fermi level lies in the band, and its size is rough", "VASP supplied the band edges' small steps from the k-mesh to the true extrema, and the spin–orbit shift", "the learned potential was given Y in place of Er", "the two mixed elements' chemical potentials differ as the energies of formation of AlAs and GaAs do, or as nearly as the contact allows", "AlGaAs₂ is an ordered crystal, which stands for the alloy with equal parts", "a parent compound's calculated gap is 0.2 to 0.4 eV too narrow, so this crystal's is probably narrower than the real alloy's"], "caution": "Some of these results are doubtful; see the notes after them.", "electron_barrier_eV": 1.26, "hole_barrier_eV": 0.48, "hse06_band_gap_eV": 1.74, "interface_energy_J_per_m2": -0.0, "interface_energy_with_no_reservoir_J_per_m2": 0.56, "values_are": "means over the cells", "cells_without_a_result": 0, "barrier_standard_error_eV": 0.14, "barrier_standard_error_is": "from the 0.14 eV by which such a contact's cells usually scatter", "chemical_potentials_against_the_elements_eV": {"Al": -0.79, "Ga": -0.45, "As": -0.45, "Er": -0.93, "Si": -0.56}, "cells": [{"contact_face": "(11-20)", "contact_strains_percent": [0.3, -2.5], "area_angstrom2": 91.0, "formula": "Al28As61Er24Ga30Si31", "electron_barrier_eV": 1.26, "hole_barrier_eV": 0.48, "interface_energy_J_per_m2": -0.0, "k_mesh": [4, 2, 1], "largest_force_eV_per_angstrom": 0.086, "relaxation_settled": true, "thickest_mixed_layer_angstrom": 0.3, "contact_atoms": 55, "contact_atoms_over_3.6_angstrom_from_the_semiconductors": 36, "structure_from_the_learned_potential": {"lattice_angstrom": [[8.029, 0.0, 0.0], [0.0, 11.333, 0.0], [1.99, -0.714, 42.565]], "species": ["Si", "Si", "Si", "Si", "Si", "Si", "Si", "Si", "Er", "Er", "Er", "Er", "Er", "Er", "As", "Si", "As", "As", "Ga", "As", "As", "Ga", "Ga", "Ga", "Al", "Al", "As", "As", "Al", "Al", "As", "As", "As", "As", "As", "As", "Ga", "Ga", "Ga", "Ga", "Al", "Al", "Al", "Al", "As", "As", "As", "As", "Ga", "As", "Ga", "As", "Ga", "As", "Ga", "As", "Al", "Al", "Al", "Al", "As", "As", "As", "As", "Ga", "As", "Ga", "As", "Ga", "As", "Ga", "As", "Al", "Al", "Al", "Al", "As", "As", "As", "As", "Ga", "As", "Ga", "As", "Ga", "As", "Ga", "As", "Al", "Al", "Al", "Al", "As", "As", "As", "As", "Ga", "As", "Ga", "As", "Ga", "As", "Ga", "As", "As", "As", "As", "As", "Al", "Al", "Al", "Al", "Ga", "Ga", "As", "As", "Ga", "Ga", "As", "As", "As", "As", "Al", "Al", "Al", "Al", "As", "As", "Ga", "Ga", "As", "As", "As", "As", "Er", "Er", "Er", "Er", "Er", "Er", "Si", "Si", "Si", "Si", "Si", "Si", "Si", "Si", "Si", "Si", "Er", "Er", "Er", "Er", "Er", "Er", "Si", "Si", "Si", "Si", "Si", "Si", "Si", "Si", "Si", "Si", "Er", "Er", "Er", "Er", "Er", "Er", "Si", "Si"], "cartesian_positions_angstrom": [[4.019, 8.224, -18.889], [8.035, 8.35, -18.881], [8.036, 0.531, -18.881], [4.024, 10.433, -18.037], [8.037, 6.298, -17.66], [4.017, 2.523, -17.635], [8.033, 2.586, -17.632], [4.022, 6.314, -17.534], [6.05, 8.29, -16.675], [1.992, 8.29, -16.674], [2.015, 0.668, -16.607], [6.025, 0.668, -16.606], [6.007, 4.445, -16.348], [2.031, 4.446, -16.345], [8.034, 10.171, -15.962], [4.019, 10.002, -15.706], [6.044, 6.882, -14.196], [2.005, 6.88, -14.196], [0.007, 5.341, -14.154], [1.983, 1.841, -14.076], [6.061, 1.841, -14.075], [4.024, 5.396, -14.144], [4.021, 0.369, -13.948], [8.034, 0.248, -13.912], [2.02, 8.424, -12.238], [6.019, 8.425, -12.238], [4.02, 9.926, -12.172], [8.035, 9.887, -12.113], [2.005, 2.913, -11.897], [6.035, 2.913, -11.896], [4.02, 4.265, -11.942], [8.035, 4.277, -11.921], [6.019, 7.163, -10.088], [2.018, 7.162, -10.088], [6.025, 1.353, -10.021], [2.011, 1.354, -10.022], [4.017, 11.26, -10.066], [0.003, 11.261, -10.043], [4.018, 5.726, -10.012], [8.033, 5.744, -10.006], [6.023, 2.824, -8.039], [2.008, 2.824, -8.039], [2.011, 8.501, -8.039], [6.02, 8.501, -8.039], [8.031, 4.255, -8.034], [4.016, 4.251, -8.033], [4.015, 9.899, -8.021], [8.03, 9.892, -8.009], [8.029, 0.0, -6.022], [6.022, 7.089, -6.022], [8.029, 5.667, -6.022], [6.022, 1.422, -6.022], [4.015, 0.0, -6.022], [2.007, 7.089, -6.022], [4.015, 5.667, -6.022], [2.007, 1.422, -6.022], [6.022, 8.5, -4.015], [6.022, 2.833, -4.015], [2.007, 8.5, -4.015], [2.007, 2.833, -4.015], [8.029, 9.911, -4.015], [8.029, 4.245, -4.015], [4.015, 9.911, -4.015], [4.015, 4.245, -4.015], [8.029, 0.0, -2.007], [6.022, 7.089, -2.007], [8.029, 5.667, -2.007], [6.022, 1.422, -2.007], [4.015, 0.0, -2.007], [2.007, 7.089, -2.007], [4.015, 5.667, -2.007], [2.007, 1.422, -2.007], [6.022, 8.5, 0.0], [6.022, 2.833, 0.0], [2.007, 8.5, 0.0], [2.007, 2.833, 0.0], [8.029, 9.911, 0.0], [8.029, 4.245, 0.0], [4.015, 9.911, 0.0], [4.015, 4.245, 0.0], [8.029, 0.0, 2.007], [6.022, 7.089, 2.007], [8.029, 5.667, 2.007], [6.022, 1.422, 2.007], [4.015, 0.0, 2.007], [2.007, 7.089, 2.007], [4.015, 5.667, 2.007], [2.007, 1.422, 2.007], [6.022, 8.5, 4.015], [6.022, 2.833, 4.015], [2.007, 8.5, 4.015], [2.007, 2.833, 4.015], [8.029, 9.911, 4.015], [8.029, 4.245, 4.015], [4.015, 9.911, 4.015], [4.015, 4.245, 4.015], [8.029, 0.0, 6.022], [6.022, 7.089, 6.022], [8.029, 5.667, 6.022], [6.022, 1.422, 6.022], [4.015, 0.0, 6.022], [2.007, 7.089, 6.022], [4.015, 5.667, 6.022], [2.007, 1.422, 6.022], [4.012, 9.892, 8.01], [8.026, 9.892, 8.01], [4.011, 4.263, 8.062], [8.026, 4.263, 8.062], [6.018, 2.862, 7.995], [2.003, 2.862, 7.995], [6.019, 8.472, 8.065], [2.005, 8.472, 8.065], [-0.003, 11.385, 9.953], [4.012, 11.385, 9.953], [2.005, 1.483, 10.0], [6.02, 1.483, 10.002], [8.024, 5.633, 10.146], [4.008, 5.633, 10.146], [6.017, 7.041, 10.083], [2.002, 7.042, 10.083], [8.02, 9.753, 11.843], [4.009, 9.753, 11.843], [2.001, 3.062, 11.913], [6.016, 3.062, 11.916], [6.014, 8.352, 12.155], [2.0, 8.357, 12.153], [8.024, 4.419, 12.303], [4.009, 4.419, 12.303], [4.008, 11.315, 13.614], [8.01, 11.315, 13.614], [6.011, 1.481, 13.713], [1.996, 1.469, 13.7], [6.01, 7.501, 14.498], [1.996, 7.498, 14.494], [8.019, 5.548, 15.227], [4.003, 5.548, 15.227], [3.998, 9.229, 15.723], [8.024, 9.229, 15.723], [3.987, 1.734, 15.802], [8.033, 1.734, 15.801], [1.996, 3.772, 16.6], [6.01, 3.783, 16.567], [1.993, 11.174, 16.798], [6.009, 11.153, 16.743], [6.012, 9.098, 17.858], [1.997, 9.107, 17.881], [1.996, 5.808, 17.768], [6.01, 5.818, 17.759], [1.996, 1.837, 18.078], [6.011, 1.825, 17.974], [4.018, 3.785, 18.89], [8.003, 3.785, 18.889], [4.002, 7.423, 19.147], [8.02, 7.423, 19.147], [4.029, 11.289, 19.106], [7.99, 11.288, 19.106], [6.008, 9.413, 20.182], [1.995, 9.422, 20.209], [6.011, 2.143, 20.344], [1.994, 2.433, 20.503], [6.012, 5.336, 20.26], [1.998, 5.326, 20.242], [6.01, 11.36, 21.454], [1.994, 11.489, 21.308], [6.01, 7.415, 21.343], [1.996, 7.399, 21.351], [3.996, 9.411, 22.429], [8.025, 9.412, 22.429], [4.035, 1.828, 22.606], [7.984, 1.828, 22.609], [4.002, 5.585, 22.545], [8.02, 5.585, 22.545], [6.009, 3.727, 23.622], [1.994, 3.707, 23.471]]}, "structure_relaxed_in_r2scan": {"lattice_angstrom": [[8.029, 0.0, 0.0], [0.0, 11.333, 0.0], [1.992, -0.702, 42.341]], "species": ["Si", "Si", "Si", "Si", "Si", "Si", "Si", "Si", "Er", "Er", "Er", "Er", "Er", "Er", "As", "Si", "As", "As", "Ga", "As", "As", "Ga", "Ga", "Ga", "Al", "Al", "As", "As", "Al", "Al", "As", "As", "As", "As", "As", "As", "Ga", "Ga", "Ga", "Ga", "Al", "Al", "Al", "Al", "As", "As", "As", "As", "Ga", "As", "Ga", "As", "Ga", "As", "Ga", "As", "Al", "Al", "Al", "Al", "As", "As", "As", "As", "Ga", "As", "Ga", "As", "Ga", "As", "Ga", "As", "Al", "Al", "Al", "Al", "As", "As", "As", "As", "Ga", "As", "Ga", "As", "Ga", "As", "Ga", "As", "Al", "Al", "Al", "Al", "As", "As", "As", "As", "Ga", "As", "Ga", "As", "Ga", "As", "Ga", "As", "As", "As", "As", "As", "Al", "Al", "Al", "Al", "Ga", "Ga", "As", "As", "Ga", "Ga", "As", "As", "As", "As", "Al", "Al", "Al", "Al", "As", "As", "Ga", "Ga", "As", "As", "As", "As", "Er", "Er", "Er", "Er", "Er", "Er", "Si", "Si", "Si", "Si", "Si", "Si", "Si", "Si", "Si", "Si", "Er", "Er", "Er", "Er", "Er", "Er", "Si", "Si", "Si", "Si", "Si", "Si", "Si", "Si", "Si", "Si", "Er", "Er", "Er", "Er", "Er", "Er", "Si", "Si"], "cartesian_positions_angstrom": [[4.019, 8.175, -18.795], [8.034, 8.233, -18.77], [8.034, 0.501, -18.85], [4.02, 10.438, -18.032], [8.034, 6.255, -17.451], [4.019, 2.463, -17.571], [8.034, 2.5, -17.513], [4.02, 6.256, -17.44], [6.017, 8.279, -16.641], [2.021, 8.279, -16.641], [2.025, 0.611, -16.576], [6.015, 0.611, -16.576], [5.977, 4.358, -16.326], [2.062, 4.358, -16.326], [8.034, 10.134, -15.954], [4.019, 10.006, -15.678], [6.036, 6.884, -14.196], [2.002, 6.884, -14.196], [0.004, 5.377, -14.157], [1.979, 1.856, -14.095], [6.059, 1.856, -14.095], [4.019, 5.409, -14.162], [4.019, 0.399, -13.946], [8.034, 0.28, -13.928], [2.017, 8.455, -12.231], [6.019, 8.454, -12.231], [4.018, 9.955, -12.174], [8.033, 9.926, -12.132], [2.007, 2.91, -11.892], [6.029, 2.91, -11.892], [4.018, 4.272, -11.955], [8.033, 4.277, -11.936], [6.019, 7.166, -10.097], [2.015, 7.166, -10.097], [6.024, 1.356, -10.016], [2.01, 1.356, -10.016], [4.017, 11.269, -10.055], [0.002, 11.269, -10.042], [4.017, 5.735, -10.024], [8.032, 5.748, -10.018], [6.024, 2.834, -8.036], [2.008, 2.834, -8.036], [2.01, 8.503, -8.04], [6.022, 8.503, -8.04], [8.031, 4.268, -8.039], [4.016, 4.265, -8.038], [4.016, 9.903, -8.019], [8.031, 9.899, -8.013], [8.029, 0.0, -6.022], [6.022, 7.089, -6.022], [8.029, 5.667, -6.022], [6.022, 1.422, -6.022], [4.015, 0.0, -6.022], [2.007, 7.089, -6.022], [4.015, 5.667, -6.022], [2.007, 1.422, -6.022], [6.022, 8.5, -4.015], [6.022, 2.833, -4.015], [2.007, 8.5, -4.015], [2.007, 2.833, -4.015], [8.029, 9.911, -4.015], [8.029, 4.245, -4.015], [4.015, 9.911, -4.015], [4.015, 4.245, -4.015], [8.029, 0.0, -2.007], [6.022, 7.089, -2.007], [8.029, 5.667, -2.007], [6.022, 1.422, -2.007], [4.015, 0.0, -2.007], [2.007, 7.089, -2.007], [4.015, 5.667, -2.007], [2.007, 1.422, -2.007], [6.022, 8.5, 0.0], [6.022, 2.833, 0.0], [2.007, 8.5, 0.0], [2.007, 2.833, 0.0], [8.029, 9.911, 0.0], [8.029, 4.245, 0.0], [4.015, 9.911, 0.0], [4.015, 4.245, 0.0], [8.029, 0.0, 2.007], [6.022, 7.089, 2.007], [8.029, 5.667, 2.007], [6.022, 1.422, 2.007], [4.015, 0.0, 2.007], [2.007, 7.089, 2.007], [4.015, 5.667, 2.007], [2.007, 1.422, 2.007], [6.022, 8.5, 4.015], [6.022, 2.833, 4.015], [2.007, 8.5, 4.015], [2.007, 2.833, 4.015], [8.029, 9.911, 4.015], [8.029, 4.245, 4.015], [4.015, 9.911, 4.015], [4.015, 4.245, 4.015], [8.029, 0.0, 6.022], [6.022, 7.089, 6.022], [8.029, 5.667, 6.022], [6.022, 1.422, 6.022], [4.015, 0.0, 6.022], [2.007, 7.089, 6.022], [4.015, 5.667, 6.022], [2.007, 1.422, 6.022], [4.012, 9.906, 8.011], [8.027, 9.906, 8.011], [4.012, 4.258, 8.061], [8.027, 4.258, 8.061], [6.02, 2.848, 8.009], [2.005, 2.848, 8.008], [6.02, 8.484, 8.06], [2.005, 8.484, 8.061], [-0.003, 11.379, 9.968], [4.01, 11.379, 9.968], [2.003, 1.473, 10.03], [6.018, 1.471, 10.031], [8.025, 5.644, 10.123], [4.011, 5.644, 10.123], [6.018, 7.045, 10.075], [2.003, 7.046, 10.079], [8.021, 9.745, 11.84], [4.011, 9.745, 11.84], [2.002, 3.034, 11.966], [6.017, 3.036, 11.962], [6.016, 8.361, 12.148], [2.001, 8.368, 12.15], [8.024, 4.425, 12.28], [4.009, 4.425, 12.28], [4.013, 11.224, 13.69], [8.014, 11.224, 13.689], [6.014, 1.417, 13.733], [1.999, 1.402, 13.724], [6.014, 7.476, 14.498], [1.999, 7.472, 14.505], [8.022, 5.509, 15.06], [4.005, 5.509, 15.06], [4.0, 9.184, 15.763], [8.026, 9.184, 15.763], [3.985, 1.701, 15.791], [8.04, 1.701, 15.791], [1.998, 3.759, 16.519], [6.012, 3.781, 16.538], [1.998, 11.181, 16.74], [6.012, 11.158, 16.695], [6.012, 9.139, 17.861], [1.998, 9.154, 17.889], [1.997, 5.782, 17.712], [6.012, 5.756, 17.805], [1.997, 1.825, 18.063], [6.012, 1.815, 17.923], [3.996, 3.758, 18.856], [8.028, 3.759, 18.856], [4.007, 7.439, 19.104], [8.017, 7.439, 19.104], [4.05, 11.253, 19.058], [7.973, 11.253, 19.059], [6.012, 9.395, 20.167], [1.996, 9.446, 20.179], [6.012, 2.106, 20.309], [1.997, 3.283, 21.087], [6.012, 5.239, 20.238], [1.997, 5.44, 20.075], [6.012, 11.312, 21.482], [1.997, 11.635, 21.103], [6.012, 7.361, 21.234], [1.997, 7.406, 21.264], [3.975, 9.334, 22.312], [8.048, 9.334, 22.312], [4.03, 1.773, 22.525], [7.993, 1.773, 22.525], [3.974, 5.546, 22.434], [8.049, 5.546, 22.435], [6.011, 3.696, 23.447], [1.996, 3.691, 23.491]]}}], "notes_on_the_results": {"notes": ["a negative interface energy may mean that the two crystals gain by reacting, or may come from where a free chemical potential was put in its range. The barrier is that of the arrangements found, and another search could give a different one", "the search could add or remove atoms at the chemical potentials given, as if from a reservoir, and the interface energy includes what that gained; had the two crystals been their only source, with pure elements left over or the alloy's proportions shifted, the same cells would give 0.56 J/m², or less if those elements reacted in turn"]}, "run_times": ["structure search with the learned potential PET-MAD (174 atoms): 844 s on 16 vCPUs (AMD EPYC).", "r²SCAN relaxation in our DFT code (174 atoms): 422 s on 16 vCPUs (AMD EPYC).", "r²SCAN single point in our DFT code (174 atoms): 894 s on 16 vCPUs (AMD EPYC)."]}